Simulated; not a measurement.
{"formula": "MnSn4Se5", "space_group": "I4", "property": "magnetic ground state among collinear orders", "method": {"name": "r²SCAN+rVV10", "program": "dft", "known_error": "On insulators without a U in our tests, it told rightly whether a magnet has a net moment or is an antiferromagnet in 124 of 135, missed measured ordered moments by 0.4 μB on average, and gave an order to 9 of 22 that really have none. Its competing phases and elements may have used one too. Put on one zero, their energies agreed within 0.13 meV per atom in nine of ten, but about one magnetic run in fifty ended in another state."}, "notes": ["The moments are spins alone, and a site's is that within a sphere whose radius is about 0.4 of its atom's shortest bond.", "The values with spin–orbit coupling rest on a further run, with no atom moved and the spins started along c. All the others leave it out.", "Without a U, the gap in r²SCAN+rVV10 of a compound with moments on an open d shell can be several times too narrow."], "caution": "Some of these results are doubtful; see the notes after them.", "structure": {"cell": {"a": 9.305, "c": 5.984}, "sites": [["Mn", "2a", 0, 0, 0], ["Sn", "8c", 0.1046, 0.2964, 0.5207], ["Se", "2a", 0, 0, 0.5521], ["Se", "8c", 0.098, 0.2738, 0.0426]], "relaxed_in": "r²SCAN+rVV10", "starting_structure": "a calculated one from the Alexandria database"}, "values": {"magnetic_order": "antiferromagnetic", "kind_of_order_is_decided_in_this_method": true, "net_moment_μB_per_formula_unit": 0.0, "site_moments_μB": {"Mn": [4.39, -4.39]}, "with_spin_orbit": {"sizes_of_spin_moments_μB": {"Mn": 4.39}}, "without_it_on_the_same_k_points": {"sizes_of_spin_moments_μB": {"Mn": 4.39}}, "list_of_orders": [{"order": "the ground state's order (spins opposed in all of the Mn–Mn pairs at 5.98 Å and half at 7.23 Å)", "energy_meV_per_magnetic_atom": -16.5}, {"order": "spins opposed in none of the Mn–Mn pairs at 5.98 Å and half at 7.23 Å", "energy_meV_per_magnetic_atom": -4.9}, {"order": "spins opposed in none of the Mn–Mn pairs at 5.98 Å and all at 7.23 Å", "energy_meV_per_magnetic_atom": -1.3}, {"order": "parallel spins", "energy_meV_per_magnetic_atom": 0}]}, "ground_state": {"method": "r²SCAN+rVV10", "program": "dft", "energy_above_hull_meV_per_atom": 63}, "notes_on_the_results": {"notes": ["By their coarse meshes of k-points, the list's energies can be several meV off.", "Spins are opposed in all of the Mn–Mn pairs at 5.98 Å and in half at 7.23 Å. The spins form alternating (101) layers, 5.0 Å apart. The pairs that Se bridges at over 140° are Mn–Se–Mn at 5.98 Å (180°), all opposed.", "This is the lowest state found from four collinear starts. The list's distances and energies, per Mn, are from rougher runs with fewer k-points, on the structure relaxed from parallel spins. With the full k-points, and relaxed only where that promised a gain, this state lies 16.5 meV per Mn below parallel spins. Relaxing this order promised next to no gain, so its structure is the one to which the parallel start relaxed.", "By our own fit to the orders' energies, the couplings compete. So a non-collinear order, which this search leaves out, may be lower."]}}